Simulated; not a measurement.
{"property": "XPS core-level shifts at a defect", "host": "wurtzite GaN", "formula": "GaN", "space_group": "P6_3mc", "defect": "Ge on a site of Ga next to Mg on a site of Ga", "symbol": "Ge_Ga–Mg_Ga(0)", "charge": 0, "series": ["Core-level shifts of Mg in wurtzite GaN", "Core-level shifts of Ge in wurtzite GaN", "Core-level shifts of the host's atoms around a guest on a site of Ga next to Mg on a site of Ga in wurtzite GaN"], "method": "Every value is calculated by DFT, and not measured, in the plane-wave PAW program VASP 6.6.1. The cell has 156 sites, on a lattice from r²SCAN in our DFT code, with one mean-value k-point, a cutoff of 410 eV, a finer grid for the density than usual and the PAW files Ga_d_GW, Ge_d_GW, Mg_GW and N. The start is the lowest state of this charge in an earlier search of many sites, shapes and spins, in r²SCAN and HSE06. Its relaxation is in the meta-GGA r²SCAN, as a closed shell. That state's bonds, charges and core levels are used to choose at most three atoms, within 5.5 Å of the defect. On that structure, r²SCAN, the screened hybrid HSE06 and the GGA PBEsol give each one's binding energy as the difference of two total energies (ΔSCF), without and with a whole core hole. Its electron leaves the cell, the valence electrons relax, and the atoms and the other core electrons are held. The hole has no spin, and there is no spin–orbit coupling. Such an energy holds a constant of the PAW file, so only its shift is given, from a reference in the same supercell. Our own code aligns each cell with the perfect one by its far atoms' core levels, and takes out the potential of a charged defect's images, as Kumagai and Oba's point charges (Phys. Rev. B 89, 195205) in the crystal's calculated static permittivity. Bader charges are from critic2, with the smooth valence density summed in the whole density's basins, so they can differ from all-electron ones. The warm-ups start from neutral atoms' density, which in a charged cell draws a harmless warning from VASP's mixer (BRMIX).", "definitions": "A positive shift is to a higher binding energy. It's that between two peaks of one sample, with one Fermi level, in the limit of few defects. A defect that moves the Fermi level also moves all the peaks together, which isn't counted. A charged defect's own potential is counted, with no screening by free carriers or by a nearby defect of the other sign. The initial-state part is from the Kohn–Sham core level in the ground state, and the screening part is the rest, which is negative where the electrons screen the hole better than at the reference. The final state is the one that an SCF with a closed shell reached, and there are no satellites, widths or intensities. Few atoms lie beside a dilute defect, so a shift doesn't show that its peak could be seen. A small v is a vacancy.", "lab_check": "This method missed its lab check, whose mark was a mean miss of 25%. On 36 shifts of a host's atom with one or two known bonds changed, r²SCAN's mean miss was 0.63 eV, or 56% of the measured shifts' mean size (59% in HSE06 and 52% in PBEsol). Of the 34 that were measured at 0.3 eV or more, it gave 33 the right sign and 1 almost no shift, but it gave the smaller shift of Si–H in silicon the wrong sign. All are lines of O, C, Si, Ge or As, so no metal's line was checked, and none was measured at a lone defect in a bulk crystal. They are of the same bond at a surface, at an interface or in a film, where its strain, screening and charge differ. Our shift was too large in 13 of the 14 where our defect was charged (mostly O–H), and too small in 15 of the 22 where it was neutral. On 6 shifts between two forms of a guest, mostly in heavily doped or implanted samples, r²SCAN's mean miss was 2.55 eV (89%), with every sign right. Most of that miss is from two shifts in SiO₂ between forms of opposite charge, which it made about 2.5 times too large.", "known_error": "In our tests in r²SCAN, a cell about twice as large moved 35 shifts at 16 charged defects by a mean 0.02 eV (1.5% of their mean size) and at most 0.08, and 12 shifts at 6 neutral ones by a mean 0.04 eV (6%) and at most 0.15, at a deep defect in silicon. A cutoff of 600 eV with harder PAW files for the light elements moved 20 shifts by a mean 0.01 eV (0.7%). Like atoms' core levels in the perfect cells differ by up to 0.04 eV, and mostly by under 0.01, so a shift of under 0.1 eV means little. Searching 61 defects again, with three times the random moves, found a lower state at 7 of their 183 stable charges (4%).", "notes": ["In our test on one pair of gas molecules, the frozen core of this PAW file for Mg made the Mg 2p shift 13% larger than all-electron ΔSCF's in PySCF."], "lines": [{"line": "Mg 2p", "atom": "Mg1", "which": "the defect's own Mg", "neighbours_in_r²SCAN": "4 N at 2.02 to 2.07 Å", "Bader_charge_in_r²SCAN_e": 1.62, "against": "the line of Mg_Ga(-1) in the same crystal", "shift_eV": {"r²SCAN": 0.51, "HSE06": 0.52, "PBEsol": 0.5}, "agreement_between_methods": "The three methods agree on the sign. They span 0.02 eV, or 4% of their mean size.", "parts_in_r²SCAN_eV": {"initial_state": 0.5, "screening": 0.01}, "alignment_and_images_included_in_r²SCAN_eV": 0.32, "reference_sites_in_r²SCAN": [{"neighbours": "4 N at 2.03 to 2.04 Å", "Bader_charge_e": 1.62}]}, {"line": "Ge 2p", "atom": "Ge2", "which": "the defect's own Ge", "neighbours_in_r²SCAN": "4 N at 1.84 to 1.90 Å", "Bader_charge_in_r²SCAN_e": 2.02, "against": "the line of Ge_Ga(+1) in the same crystal", "shift_eV": {"r²SCAN": -0.49, "HSE06": -0.5, "PBEsol": -0.48}, "agreement_between_methods": "The three methods agree on the sign. They span 0.02 eV, or 4% of their mean size.", "parts_in_r²SCAN_eV": {"initial_state": -0.5, "screening": 0.01}, "alignment_and_images_included_in_r²SCAN_eV": -0.35, "reference_sites_in_r²SCAN": [{"neighbours": "4 N at 1.88 to 1.89 Å", "Bader_charge_e": 2.03}]}, {"line": "N 1s", "atom": "N3", "which": "the N whose bonds the defect changes most, or one of several such, which is on or near a site of its own, 1.8 Å from the nearest part of the defect", "neighbours_in_r²SCAN": "1 Ge at 1.84 Å, 2 Ga at 1.95 to 1.96 Å and 1 Mg at 2.07 Å", "Bader_charge_in_r²SCAN_e": -1.71, "against": "the line of N in the perfect crystal", "shift_eV": {"r²SCAN": 0.03, "HSE06": 0.03, "PBEsol": 0.0}, "agreement_between_methods": "The three methods agree that it's within 0.1 eV of zero. They span 0.03 eV.", "parts_in_r²SCAN_eV": {"initial_state": -0.09, "screening": 0.12}, "alignment_and_images_included_in_r²SCAN_eV": -0.03, "reference_sites_in_r²SCAN": [{"neighbours": "4 Ga at 1.95 Å", "Bader_charge_e": -1.61}]}], "structure_in_r²SCAN": {"shape": "One Mg lies on a 4-fold site of Ga, with 4 N at 2.02 to 2.07 Å. One Ge lies on a 4-fold site of Ga, with 4 N at 1.84 to 1.90 Å. Those two atoms are 3.20 Å apart.", "largest_force_eV_per_Å": 0.02, "triplet_above_the_closed_shell_at_this_structure_and_k_point_eV": 3.13, "nearest_and_most_shifted_atoms": {"columns": "atom, x, y and z (Å from the defect's middle), Bader charge (e), and initial-state shift (eV; Ga 2p, Ge 2p, Mg 2p and N 1s) from its own site in the perfect crystal, or for one of the defect's own atoms from its reference", "rows": ["Mg1 0.810 1.381 0.000 +1.62 +0.50", "Ge2 -0.810 -1.381 0.000 +2.02 -0.50", "N3 -0.866 0.349 -0.633 -1.71 -0.09", "N4 -2.346 -2.299 -0.606 -1.61 +0.58", "N5 0.739 -2.274 -0.609 -1.61 +0.59", "N6 -0.799 -1.389 1.896 -1.61 +0.57", "N7 0.794 3.291 -0.654 -1.72 -0.83", "N8 2.461 0.415 -0.653 -1.72 -0.81", "N9 0.798 1.371 2.034 -1.72 -0.76", "Ga10 2.405 0.450 -2.566 +1.61 -0.18", "Ga11 0.800 3.229 -2.566 +1.61 -0.20", "Ga12 -0.799 0.444 -2.587 +1.62 +0.05", "Ga13 2.378 4.131 0.004 +1.61 -0.22", "Ga14 -2.401 1.362 0.016 +1.61 +0.06", "Ga15 2.412 -1.359 0.014 +1.61 +0.00", "Ga16 3.984 1.362 0.005 +1.61 -0.21", "Ga17 -3.991 -1.373 0.018 +1.61 +0.22"]}, "references": {"Ge_Ga(+1)": "One Ge lies on a 4-fold site of Ga, with 4 N at 1.88 to 1.89 Å.", "Mg_Ga(-1)": "One Mg lies on a 4-fold site of Ga, with 4 N at 2.03 to 2.04 Å."}, "primitive_cell_Å": ["3.1839 0.0000 0.0000", "-1.5920 2.7574 0.0000", "0.0000 0.0000 5.1846"], "supercell_matrix": [[3, -1, 1], [-2, -3, 2], [1, -2, -2]], "nearest_image_Å": 12.6}, "run_times": ["r²SCAN relaxation in VASP, with core levels and a triplet's single point, 3 runs (156 atoms): 776 to 1,164 s each on 16 vCPUs (AMD EPYC).", "r²SCAN relaxation of the perfect cell in VASP, with core levels (156 atoms): 701 s on 16 vCPUs (AMD EPYC).", "r²SCAN single point in VASP, and its Bader charges in critic2, 4 runs (156 atoms): 567 to 809 s each on 16 vCPUs (AMD EPYC).", "r²SCAN single points without a core hole and with each, in VASP, from a semilocal warm-up, 4 runs (156 atoms): 970 to 2,127 s each on 16 vCPUs (AMD EPYC).", "HSE06 single point without a core hole, in VASP, from a semilocal warm-up, 4 runs (156 atoms): 1,975 to 3,015 s each on 16 vCPUs (AMD EPYC, Intel Xeon).", "HSE06 single point with a core hole, in VASP, from a semilocal warm-up, 6 runs (156 atoms): 1,786 to 3,154 s each on 16 vCPUs (AMD EPYC, Intel Xeon).", "PBEsol single points without a core hole and with each, in VASP, from a semilocal warm-up, 4 runs (156 atoms): 486 to 1,003 s each on 16 vCPUs (AMD EPYC, Intel Xeon).", "PBEsol single point without a core hole, in VASP, from a semilocal warm-up (156 atoms): 181 s on 16 vCPUs (Intel Xeon)."]}